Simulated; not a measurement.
{"formula": "Hf3Ru3GeSi2", "space_group": "P-62m", "property": "relaxed structure and formation energy", "method": {"name": "r²SCAN", "program": "dft", "known_error": "On alloys and other crystals with few anions or none in our tests, it missed measured formation enthalpies by 0.05 eV per atom and volumes by 1.5% on average. Its competing phases and elements may have used any of our builds. Put on one zero, their energies agreed within 0.13 meV per atom in nine of ten, but about one magnetic run in fifty ended in another state."}, "notes": ["A learned potential took the relaxation's first steps, and DFT finished it. No distortion of lower symmetry was looked for, except any that an order of spins or orbitals brings, so the crystal may be unstable against one.", "The values with spin–orbit coupling rest on a further run, with no atom moved. All the others leave it out.", "The hull is built from a list of measured and predicted phases of these elements, in the same method. Most of those were relaxed by a learned potential and then loosely by DFT, which in a few left the potential's cell as it was.", "In our tests the cohesive energies of 22 transition metals missed by 0.4 eV per atom on average, and a compound carries its elements' errors in proportion.", "The states at the Fermi level are averaged over about 0.1 eV.", "Our list of phases has no other structure of this formula, so none was compared."], "structure": {"cell": {"a": 6.614, "c": 3.754}, "sites": [["Hf", "3f", 0.4206, 0, 0], ["Ru", "3g", 0.7494, 0, 0.5], ["Ge", "1a", 0, 0, 0], ["Si", "2d", "1/3", "2/3", 0.5]], "relaxed_in": "r²SCAN", "before_relaxation": {"source": "a calculated one from the Open Quantum Materials Database", "space_group": "P-62m", "cell": {"a": 6.649, "c": 3.771}, "sites": [["Hf", "3f", 0.4211, 0, 0], ["Ru", "3g", 0.7486, 0, 0.5], ["Ge", "1a", 0, 0, 0], ["Si", "2d", "1/3", "2/3", 0.5]]}}, "values": {"formation_energy_eV_per_atom": -0.886, "energy_above_hull_meV_per_atom": 58, "cohesive_energy_eV_per_atom": 6.57, "band_gap_eV": 0.0, "states_at_fermi_level_per_eV_per_atom": 0.38, "unenhanced_sommerfeld_coefficient_mJ_per_K2_per_mol_of_atoms": 0.89, "density_g_per_cm3": 11.3, "volume_Å3_per_atom": 15.8, "magnetic_order": "none", "formation_energy_with_spin_orbit_eV_per_atom": -0.888, "band_gap_with_spin_orbit_eV": 0.0, "states_at_fermi_level_with_spin_orbit_per_eV_per_atom": 0.39, "dimensions_of_bonding": 3, "is_polar": false, "nearest_neighbours_Å": {"Ru–Ge": 2.5, "Ru–Si": 2.52, "Hf–Si": 2.73}, "neighbours": {"Hf": "4 Si at 2.73 Å, 1 Ge at 2.78 Å, 6 Ru (2 at 2.87 and 4 at 3.07 Å) and 4 Hf at 3.43 Å", "Ru": "2 Ge at 2.50 Å, 2 Si at 2.52 Å, 2 Ru at 2.87 Å and 6 Hf (2 at 2.87 and 4 at 3.07 Å)", "Ge": "6 Ru at 2.50 Å and 3 Hf at 2.78 Å", "Si": "3 Ru at 2.52 Å and 6 Hf at 2.73 Å"}, "shortest_distances_of_other_pairs_Å": {"Ge–Ge": 3.75, "Si–Si": 3.75}, "lowest_mixture_of_other_formulas": [{"formula": "HfRuSi", "space_group": "Ima2", "share_of_atoms": 0.5, "formation_energy_eV_per_atom": -0.994, "structure_is_from": "the Materials Project"}, {"formula": "Hf3Ru3Ge2Si", "space_group": "P-62m", "share_of_atoms": 0.5, "formation_energy_eV_per_atom": -0.895, "structure_is_from": "OQMD"}], "energy_above_that_mixture_meV_per_atom": 58}, "notes_on_the_results": {"notes": ["The formation energy is relative to hcp Hf, hcp Ru, diamond Ge and diamond Si.", "No lower state came from starting with parallel or opposed spins."]}, "run_times": {"relaxation_and_ground_state": ["The learned potential PET-MAD, first guess at the structure, which DFT may not use (9 atoms): 13 s on 4 vCPUs (AMD EPYC).", "r²SCAN single point, 9 runs: from 10 s (9 atoms, 270 k-points, light settings) to 41 s (18 atoms, 135 k-points, spin-polarised, light settings) on 4 vCPUs (AMD EPYC), summing to 3.1 min.", "r²SCAN single point, 3 runs (18 atoms, 180 k-points, spin-polarised, light settings): 35 to 38 s each on 16 vCPUs (AMD EPYC), summing to 1.8 min.", "r²SCAN relaxation (9 atoms, 360 k-points, 6 steps): 24 s on 4 vCPUs (AMD EPYC).", "r²SCAN single point with band energies (9 atoms, 396 k-points, bands at 148 k-points): 35 s on 4 vCPUs (AMD EPYC).", "r²SCAN single point with density of states (9 atoms, 200 k-points, 1,600-point k-mesh for the density of states): 27 s on 4 vCPUs (AMD EPYC).", "r²SCAN+SOC single point with density of states (9 atoms, 200 k-points, 1,600-point k-mesh for the density of states): 27 s on 16 vCPUs (AMD EPYC).", "Together these used 55 vCPU-minutes."]}}